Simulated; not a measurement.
{"formula": "SrPtF5", "space_group": "C2/c", "property": "Bader charges", "method": {"name": "r²SCAN, with Bader's analysis of the density", "program": "our DFT code", "known_error": "In our tests on over 100 crystals, our DFT code's and VASP's mean charges of an element differed by 0.01 e in the median, and by about 0.3 e at most, in perchlorates, where our DFT code's match a calculation with all the electrons."}, "notes": ["A Bader charge is not an oxidation state: in a salt it's usually smaller, and in an alloy it also counts how the atoms share the space.", "Our own script averages the atoms' charges, and gives any maximum of the density on a bond between two like atoms of a non-metal or metalloid to those atoms.", "Electrons between the atoms, as in an electride, count as an atom's unless the density has a maximum there.", "The values leave out spin–orbit coupling."], "caution": "The crystal's structure or ground state is in some doubt; see the notes after the results.", "values": {"mean_charges_e": {"Sr": 1.76, "Pt": 1.64, "F": -0.68}, "mean_basin_volumes_Å3": {"Sr": 17.6, "Pt": 14.9, "F": 16.4}}, "structure": {"cell": {"a": 9.654, "b": 6.5, "c": 8.668, "beta": 116.71}, "sites": [["Sr", "4e", 0, 0.4541, 0.25], ["Pt", "4a", 0, 0, 0], ["F", "4e", 0, 0.064, 0.25], ["F", "8f", 0.0073, 0.3029, 0.9797], ["F", "8f", 0.2273, 0.0136, 0.6148]], "relaxed_in": "r²SCAN", "starting_structure": "a calculated one from the Alexandria database"}, "ground_state": {"method": "r²SCAN", "program": "our DFT code", "energy_above_hull_meV_per_atom": 131, "magnetic_order": "none"}, "notes_on_the_results": {"notes": ["The basins leave out 6% of the cell, where the density is under 0.001 electrons per bohr³.", "The remaining notes are on the crystal's structure and ground state.", "The ground state's bands, in r²SCAN, touch or overlap only slightly, and that functional can close a real gap."]}, "run_times": {"this_property": ["Our DFT code, r²SCAN single point with Bader charges (14 atoms, 189 k-points): 9 s on 16 vCPUs (AMD EPYC)."]}}